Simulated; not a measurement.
{"film": "TiN", "face": "TiN(100)", "precursor": "TiF4", "co_reactants": ["(CH3)2NNH2"], "about": "A calculated cycle of thermal atomic layer deposition (ALD), in growth on one face of the film itself, so it says nothing of nucleation on another material. Its values are calculated, and use a measurement only where they say so. The precursor and the process may never have been tried, and volatility wasn't calculated. * marks an adsorbed species, (g) a gas and (s) a solid. Formulas show which atoms are joined, and no multiple bonds.", "caveat": "In rev-vdW-DF2's tests of this slab with Cl, CO and an adatom, a finer k-mesh than the energies' moved an energy of adsorption by up to 0.03 eV (1.4%), a wider cell (where the site was the same) by 0.010 eV (0.5%), and more held layers by 0.12 eV (6.2%), where the percentages are of those energies' mean size. Its low work function can bring the program's warning of density in the vacuum, but 7.5 Å more vacuum moved the energies of NH₃, NH₂ and Br by under 0.001 eV (0.1% of their binding). Vibrations are taken on a rigid slab, so by the reduced mass the stretch of a bond to one of its N, other than H's, can be a quarter or more too low.", "series": ["Thermal ALD on TiN(100) with (CH3)2NNH2, in which the metal's precursor changes", "Thermal ALD on TiN(100) from TiF4, in which the co-reactant changes", "Thermal ALD from TiF4 and (CH3)2NNH2, in which the film or its face changes"], "conditions": "TiF4 at 10 Pa for 2 s, then (CH3)2NNH2 at 100 Pa for 10 s, each followed by 5 s in vacuum.", "method": {"slab": "The slab was cut from the crystal at rev-vdW-DF2's lattice (a = 4.230 Å), and is 6.4 Å thick, with its lowest 50% of atoms held and N and Ti outermost. In rev-vdW-DF2 it had the lowest surface energy of 6 endings with the film's own formula, of 6 low-index faces that aren't polar, each in its smallest cell.", "dft": "Plane-wave PAW DFT in our DFT code. Each adsorbed fragment and each step was calculated alone on a slab about 11 to 14 Å wide. Learned potentials proposed poses and paths, and rev-vdW-DF2 gave the structures and the adsorbates' harmonic vibrations. r²SCAN+rVV10, optB88-vdW and RPBE are single points on those. optB88-vdW is close kin to rev-vdW-DF2, so their agreement shows little. RPBE has no dispersion, and can leave a molecule unbound on those structures, which acts as a false barrier to its landing, so its kinetics means little for bulky precursors.", "network": "The steps were listed by rule: the loss of each ligand, the scissions of small fragments, chosen transfers of H and of ligands, and the ways to volatile products. A step outside that list may be faster. A metal complex or silane that any of our cycles doses is taken only in the pose in which it lands, even where a step makes it on the face. Some have a form that is lower by 0.2 to about 2 eV, so such a step can be far too slow. A larger ligand breaks down only by the one or two routes that a rough search with the learned potential PET-MAD found easiest, and takes H in one order. That choice matters: for one Ru precursor, adding other cycles' carbon fragments cut the growth 7 to 600 times, and the precursor's own deposition thousands of times. On a nitride the metal can also take one NH3, or a fragment of it, which may have fewer H as ligands leave. It keeps that while its other ligands leave in one assumed order. The metal and its N then join a nitride as at a kink, bare or with one adsorbed O, or in the further run with one halogen, and nitrides can grow in every run. No N bridges two adsorbed metal atoms, and the slab's own N can be bonded to, but leaves only by way of the solid. An amine or a hydrazine gives the metal N only by breaking on the face. For crowding, species with only N, H and the metal count as a co-reactant's, whichever reactant brought their N.", "rates": "Harmonic transition-state theory, on the adsorbates' own modes less a saddle's lowest, with those under 50 cm⁻¹ raised to that, and ideal gases with their full entropy. There's no tunnelling, and equivalent paths count once. Diffusion and a molecule's landing in its adsorbed state are assumed to have no barrier. An atom joins or leaves a solid, with no barrier, as a bare adatom. On a flat face a lone one usually lies well above the solid, so the last ligand may leave more easily at a real step or island. A metal atom can also do so with one of the face's O, as at a kink, and in a further run with one halogen. Either can give etching, which may or may not be real. Where DFT's layers of a compound film's own elements, or of Al or Zn, gather into islands, atoms also pass straight between those and the solids, which can speed etching as well as growth, though a step's values are a lone adatom's. Other atoms first have to leave theirs.", "simulation": "Our own mean-field rate equations, with 15 sites a nm² and nothing fitted to measurements, ran from the clean face for up to 100 cycles. Residues can go on building up for thousands, so even a growth that isn't marked as still changing may later fall, or stop. By-products never return, one with a metal, Si or B but no C or H leaves no faster than its vapour pressure in that functional allows (where it isn't also a reactant, and the calculated solids and 100 Pa of O2 can make it up; RPBE's is often many powers of ten above the others', and can give false etching), and the face keeps its structure. In a cycle, residues stay on top and block the face, and a solid that their chemical potentials favour is only noted. The precursor was also run by itself, on the steps that all its cycles on this face share, and once more with its metal's carbides, nitrides, oxides and phosphides free to grow and one atomic layer of the film within reach. Any carbon of its own can also become graphite, with no barrier, in a third such run, and in no other. In those three its own O, and its N except on a nitride, are crowded as its other fragments are. No other solid has a surface of its own, so the model can miss the growth of an oxide that ends a real window. The cycles ended sooner only where they repeated exactly, or were very slow to integrate. Any others are marked as still changing if their deposit varied by over 5% plus 0.005 atoms a nm² in the last 30, unless they swing. A swing's mean can depend on the time steps. The metal and each calculated compound of the film's two elements can grow, with no barrier to nucleation or to mixing, though a bare metal atom reaches a compound only through its pure solid, and one atomic layer of the earlier film can react in each cycle, or in the whole of a reactant's run by itself. Many windows rest on that depth. Bare foreign adatoms that are under 1e-20 a site name no solid, unless the face also holds islands of them, or bare carbon chains.", "crowding": "A fragment's binding weakens as in DFT's layers of it, or of one with the same two or more atoms other than H, and steeply beyond the densest, which a small cell can make too sharp for a large ligand. Any other, and NH3, is raised by the layer's spreading pressure times its van der Waals footprint, and if it's volatile by at most its binding. Any attraction in DFT's layers is left out, unless single atoms gather into islands. A gas with a calculated vapour pressure counts as volatile above 1e-4 Pa, a sharp switch that can itself start or stop the growth. Only this cycle's own layers lend their curves, so another cycle on this face may crowd the same fragment differently. A molecule that may lie on top of the layer takes almost no room, so one that evaporates slowly can pile up past a layer. A metal complex's saddle is raised as its reactants are, and any other by the mean of its two sides. There are no hydrogen bonds between unlike species, so NH3 and H2O are hindered too much. In 5678 of our rev-vdW-DF2 calculations of a fragment or a saddle in a layer of another, made after this rule was chosen, the mean rise was 0.52 eV, and 0.80 eV by this rule, whose mean error was 0.50 eV (77% of the rises' mean size). 40% of those layers were of O, CO, Cl or F, and 75% on pure metals. A full layer can jam, since a step's products need their whole size in it, which can give a false lack of growth. Growth can be very sensitive to those sizes: making one residue 7% smaller cut one cycle's a hundredfold, and giving fragments that differ only in H their own sizes, in place of one, moved some onsets by over 200 K, in several functionals alike. The model also assumes that H crowds only H, that bare metal atoms crowd only each other, that a co-reactant's own O, N, halogen, Si, B, Al or Zn species crowd only each other (but for O beside a halide or oxide precursor), and that all the rest crowd each other. In DFT's layers those groups do crowd each other. The assumption stands in for a real layer's defects and for reactions on top of it, so the groups' amounts can add up to more than a real face holds. One further run has a single group. Where a layer was calculated in two cells, and its lone fragment binds more strongly in the wider one than in the narrower, that gain is left out, as is any smaller repulsion."}, "checks_against_measurements": ["This model missed our pass mark against published processes (70% of each outcome right, and temperatures within 50 K, better than guessing their median and 75% in order). So did an earlier version, whose cases guided its changes. It ran at its own doses, on flat faces, and is fitted to no case, but wasn't built blind to any. Growth counted, self-limited or not, at any temperature that the paper tried, unless one foreign solid stayed favoured. The figures are rev-vdW-DF2's. Its new cases are too few for a pass. Of 6 processes that grew the metal, it grew it in 3, but all of those are just old cases with one more dose. In 6 that grew an oxide or a nitride, it grew no metal, but nothing else either. For 7 precursors, its temperatures of decomposition were a mean 219 K from the published ones (42% of the absolute temperature; +162 K with its sign), or 120 K (23%; +40 K) if their carbon can become graphite, against 85 K for guessing their median. Many of the published ones are only upper bounds, and one is disputed. On the old cases, which are no test of the changes, it grew the metal in 19 of the 24 that did (RPBE in 4, and rev-vdW-DF2 in 2 if every adsorbate crowds every other), and wrongly in 3 of the 11 that didn't. It was off by 78 K (16%; +58 K) in 18 lowest reported temperatures of growth, against 47 K for guessing, and by 267 K (50%; +255 K) in 8 of decomposition, or 126 K (24%; +37 K) with graphite, against 86 K. Temperatures outside 50 to 650 °C count as those ends, and without graphite 9 of the 15 precursors didn't decompose below 650 °C. Most of the processes that grew the metal burn the ligands of Ru, Rh or Ir, and none confirms the model's growth from a chloride, or of a silicide or an aluminide.", "The model also missed our pass mark on published processes for Co, Cu, Ni, Pt, W and four nitrides, with no silicide or aluminide among them. They were listed beforehand, but the model was then changed after runs on closely related cycles, and a few weren't calculated. In rev-vdW-DF2 it grew the metal in 13 of 15 that did (7 if every adsorbate crowds every other, and 4 in RPBE), though two of those were only a Cu precursor's own decomposition. The count stayed at 13 until more of nitrogen's steps were added, which made it 14, but that came after these results had been seen, so the gain is no test. It grew the metal in just 2 of 12 more that had been set aside as poorer tests. It grew a conducting nitride in 2 of 10 that did, and only from 450 °C. Of 28 that gave an oxide, another nitride or nothing, it wrongly grew the conductor in 11 (4 with that crowding), and nothing in 14. With O₂ or O₃ as the only co-reactant, all 12 processes of Co, Cu, Ni and W really gave oxides, but it gave the metal in 7. It was off by a mean 122 K (23% of the absolute temperature; +89 K with its sign) in 11 lowest reported temperatures of growth, most of all on the nitrides, against 79 K for guessing their median. In 11 temperatures of decomposition, many only bounds and none on Cu or Ni, it was off by 264 K (51%; +264 K), or 135 K (26%; +84 K) with graphite, against 66 K. Those figures count as 650 °C the 2 that didn't grow below that, and the 7 that didn't decompose (1 with graphite).", "Against the tabulated enthalpies of 26 whole reactions of 12 precursors (halides, carbonyls and RuO₄), for each molecule of precursor, the mean absolute error was 1.57 eV (47% of the mean size) in rev-vdW-DF2, 1.59 (47%) in r²SCAN+rVV10, 1.94 (57%) in optB88-vdW and 1.76 (52%) in RPBE. Every one was too far uphill in every method, so the methods' spread doesn't show this error. VASP repeated three of them in all but RPBE, and was a further 0.05 to 0.36 eV uphill (2% to 13% of the error). In rev-vdW-DF2, 93 differences between them of over 0.3 eV (5.1 on average) were 15% off, and 95% had the right sign. So rev-vdW-DF2 missed our pass mark (0.5 eV and 15%). For 3 that burn two precursors' ligands, the mean absolute error was 5.53 eV (8.9% of the mean size) in rev-vdW-DF2, 4.46 (7.1%) in r²SCAN+rVV10, 5.67 (9.1%) in optB88-vdW and 4.88 (7.8%) in RPBE. So rev-vdW-DF2 missed our pass mark (the same).", "Against 15 barriers of small molecules on Ru, Rh, Ir and NiAl, derived from measurements (three are those of functionals that match molecular beams, one of them RPBE), the mean absolute error was 0.41 eV (46% of the mean size) in rev-vdW-DF2, 0.50 (55%) in r²SCAN+rVV10, 0.35 (39%) in optB88-vdW and 0.16 (18%) in RPBE. On average rev-vdW-DF2 put the 7 from the gas 0.56 eV (77%) too low, the 5 splittings on the surface 0.29 eV (31%) too low and the 3 recombinations 0.28 eV (22%) too high. In rev-vdW-DF2, 29 differences between them of over 0.2 eV (0.87 on average) were 58% off, and 86% had the right sign. So rev-vdW-DF2 missed our pass mark (0.2 eV and 25%, with differences under 50% off and 85% right in sign). RPBE met it. Trends between faces are barely tested. No measured case had a halogen, a precursor or a large ligand, or was on Mo or a silicide.", "Against 9 binding energies of H, O and small molecules on Ru, Rh and Ir, derived from measurements, the mean absolute error was 0.33 eV (29% of the mean size) in rev-vdW-DF2, 0.49 (43%) in r²SCAN+rVV10, 0.33 (29%) in optB88-vdW and 0.29 (25%) in RPBE. In rev-vdW-DF2, all of them were too strong. RPBE's error is mostly that of NH₃ and two alkanes, which it binds too weakly or not at all. In rev-vdW-DF2, 7 differences between them of over 0.2 eV (0.61 on average) were 25% off, and 100% had the right sign. So rev-vdW-DF2 missed our pass mark (0.2 eV and 25%, with differences under 50% off and 85% right in sign). Trends between faces are barely tested. No measured case had a halogen, a precursor or a large ligand, or was on Mo or a compound."], "this_network": {"fragments": 94, "steps": {"with a saddle": 180, "with no saddle on their lowest proposed path": 4, "with an estimated top": 8, "dropped, since a fragment of theirs falls apart by itself": 3}, "layers": 13}, "how_steps_are_given": "Each functional's list is the reaction energy and the barrier (electronic, in eV), and log10 of the rate constant per second at 200, 300 and 400 °C. All are for the bare face, and count from reactants that lie apart, so crowding changes them. A rate is the constant times each reactant's coverage, and a landing's is for one site at its dose's pressure. The bonds and the prefactor are rev-vdW-DF2's, and the prefactor goes with the electronic barrier at 300 °C. The lists of fastest steps rank only scissions, chosen transfers and desorption, and not additions or most other reverse steps, which may be faster.", "cycle": {"simulation": "rev-vdW-DF2's at 500 °C", "outcome": "self-limited growth", "its last cycle's balance for each Ti atom, to two figures, without traces but with side reactions, which an endless supply of gas can make huge": "2.4 TiF4(g) + 9.3e+06 (CH3)2NNH2(g) → TiN(s) + 1.4 TiF3(g) + 73000 HN(CH3)2(g) + 9.2e+06 CH3NCH2(g) + 0.14 N2H4(g) + 0.069 CH2NH(g) + 1400 NHNH(g) + 0.2 HCN(g) + 10000 H2(g) + 27000 N2(g) + 9.2e+06 NH3(g) + 5.4 HF(g)", "route": "One closed route along that cycle's net flows, for one unit of TiN. Others run beside it, so its net reaction needn't be the balance.", "net": {"reaction": "TiF4(g) + 7/3 (CH3)2NNH2(g) → TiN(s) + 7/3 CH3NCH2(g) + 1/6 N2(g) + NH3(g) + 4 HF(g)", "electronic energy, and free energy at 200, 300 and 400 °C with each gas at 1 bar, in eV": {"rev-vdW-DF2": [2.34, -0.88, -1.47, -2.07], "r²SCAN+rVV10": [2.59, -0.63, -1.22, -1.81], "optB88-vdW": [2.38, -0.84, -1.43, -2.02], "RPBE": [2.34, -0.88, -1.47, -2.07]}, "agreement": "The functionals agree on the sign at 300 °C, where they differ by up to 0.25 eV, or 18% of its mean size."}, "doses": [{"dose": "TiF4", "sum": "TiF4(g) → TiF4*", "steps": [{"step": "TiF4(g) → TiF4*", "rev-vdW-DF2": [-3.03, 0.0, 3.9, 3.8, 3.8], "r²SCAN+rVV10": [-3.67, 0.0, 3.9, 3.8, 3.8], "optB88-vdW": [-3.25, 0.0, 3.9, 3.8, 3.8], "RPBE": [-1.63, 0.0, 3.9, 3.8, 3.8]}]}, {"dose": "(CH3)2NNH2", "sum": "TiF4* + 7/3 (CH3)2NNH2(g) → TiN(s) + 7/3 CH3NCH2(g) + 1/6 N2(g) + NH3(g) + 4 HF(g)", "steps": [{"step": "(CH3)2NNH2(g) → (CH3)2NNH2*", "times": "7/3", "rev-vdW-DF2": [-1.15, 0.0, 5.0, 5.0, 4.9], "r²SCAN+rVV10": [-1.3, 0.0, 5.0, 5.0, 4.9], "optB88-vdW": [-1.26, 0.0, 5.0, 5.0, 4.9], "RPBE": [-0.02, 0.0, -0.4, -0.2, 0.0]}, {"step": "(CH3)2NNH2* → CH3N(CH3)NH* + H*", "times": "7/3", "rev-vdW-DF2": [0.29, 0.7, 6.5, 7.5, 8.2], "r²SCAN+rVV10": [0.08, 0.67, 6.8, 7.8, 8.5], "optB88-vdW": [0.17, 0.72, 6.2, 7.3, 8.0], "RPBE": [0.23, 0.75, 5.8, 7.0, 7.8], "bonds_at_the_saddle": "N–H 1.47 Å", "log10_prefactor": 13.6}, {"step": "CH3N(CH3)NH* → N(CH3)2* + NH*", "times": "7/3", "rev-vdW-DF2": [-0.4, 0.96, 4.0, 5.7, 6.9], "r²SCAN+rVV10": [-0.61, 0.93, 4.3, 5.9, 7.1], "optB88-vdW": [-0.56, 0.87, 4.9, 6.4, 7.5], "RPBE": [-0.79, 0.92, 4.4, 6.0, 7.1], "bonds_at_the_saddle": "N–N 1.99 Å", "log10_prefactor": 14.1}, {"step": "TiF4* + NH* → Ti(NH)F4*", "rev-vdW-DF2": [-0.85, 1.36, -1.5, 1.0, 2.8], "r²SCAN+rVV10": [-0.9, 1.47, -2.7, 0.0, 1.9], "optB88-vdW": [-0.79, 1.42, -2.1, 0.5, 2.3], "RPBE": [-0.79, 1.44, -2.4, 0.3, 2.2], "bonds_at_the_saddle": "Ti–N 3.04 Å", "log10_prefactor": 13.0}, {"step": "Ti(NH)F4* → Ti(NH)F3* + F*", "rev-vdW-DF2": [0.0, 1.2, 0.2, 2.4, 4.0], "r²SCAN+rVV10": [0.0, 1.33, -1.3, 1.2, 3.0], "optB88-vdW": [-0.02, 1.2, 0.1, 2.4, 3.9], "RPBE": [0.04, 1.14, 0.8, 3.0, 4.4], "bonds_at_the_saddle": "Ti–F 3.63 Å", "log10_prefactor": 12.9}, {"step": "N(CH3)2* → CH3NCH2* + H*", "times": "7/3", "rev-vdW-DF2": [1.05, 1.05, 2.9, 4.5, 5.7], "r²SCAN+rVV10": [1.1, 1.1, 2.2, 3.9, 5.2], "optB88-vdW": [1.01, 1.01, 3.1, 4.7, 5.8], "RPBE": [1.11, 1.14, 1.1, 3.1, 4.4], "bonds_at_the_saddle": "C–H 2.22 Å", "log10_prefactor": 13.7}, {"step": "CH3NCH2* → CH3NCH2(g)", "times": "7/3", "rev-vdW-DF2": [1.04, 1.04, 6.4, 8.1, 9.3], "r²SCAN+rVV10": [1.16, 1.16, 5.1, 7.0, 8.4], "optB88-vdW": [1.13, 1.13, 5.5, 7.3, 8.7], "RPBE": [0.27, 0.27, 13.0, 13.1, 13.1], "log10_prefactor": 17.3}, {"step": "2 NH* → NHNH*", "times": "1/6", "rev-vdW-DF2": [-0.05, 1.56, -3.5, -0.6, 1.4], "r²SCAN+rVV10": [0.27, 1.83, -6.4, -3.0, -0.6], "optB88-vdW": [0.16, 1.64, -4.3, -1.3, 0.8], "RPBE": [0.38, 1.87, -6.8, -3.3, -0.9], "bonds_at_the_saddle": "N–N 2.02 Å", "log10_prefactor": 13.1}, {"step": "NHNH* → NHN* + H*", "times": "1/6", "rev-vdW-DF2": [0.93, 1.52, -1.9, 0.7, 2.5], "r²SCAN+rVV10": [0.83, 1.52, -2.0, 0.6, 2.5], "optB88-vdW": [0.84, 1.57, -2.5, 0.2, 2.1], "RPBE": [0.88, 1.58, -2.6, 0.1, 2.0], "bonds_at_the_saddle": "N–H 1.36 Å", "log10_prefactor": 14.0}, {"step": "NHN* → N2* + H*", "times": "1/6", "rev-vdW-DF2": [-0.43, 0.59, 8.0, 9.0, 9.7], "r²SCAN+rVV10": [-0.47, 0.68, 7.0, 8.1, 9.0], "optB88-vdW": [-0.49, 0.61, 7.8, 8.8, 9.5], "RPBE": [-0.68, 0.45, 9.4, 10.2, 10.7], "bonds_at_the_saddle": "N–H 1.10 Å", "log10_prefactor": 14.1}, {"step": "N2* → N2(g)", "times": "1/6", "rev-vdW-DF2": [0.47, 0.47, 10.4, 11.2, 11.6], "r²SCAN+rVV10": [0.54, 0.54, 9.7, 10.6, 11.1], "optB88-vdW": [0.52, 0.52, 9.9, 10.7, 11.3], "RPBE": [0.09, 0.09, 13.0, 13.1, 13.1], "log10_prefactor": 15.3}, {"step": "Ti(NH)F3* + H* → Ti(NH2)F3*", "rev-vdW-DF2": [-0.92, 0.46, 7.4, 8.3, 8.9], "r²SCAN+rVV10": [-0.75, 0.66, 5.3, 6.5, 7.4], "optB88-vdW": [-0.82, 0.62, 5.7, 6.9, 7.7], "RPBE": [-0.9, 0.59, 6.0, 7.1, 7.9], "bonds_at_the_saddle": "N–H 1.42 Å", "log10_prefactor": 12.3}, {"step": "Ti(NH2)F3* → TiF3* + NH2*", "rev-vdW-DF2": [1.79, 1.91, -6.3, -2.8, -0.3], "r²SCAN+rVV10": [1.93, 2.06, -7.8, -4.0, -1.4], "optB88-vdW": [1.77, 1.89, -6.1, -2.6, -0.1], "RPBE": [1.55, 1.76, -4.7, -1.4, 0.9], "bonds_at_the_saddle": "Ti–N 4.31 Å", "log10_prefactor": 14.1}, {"step": "NH2* + NH* → NH3* + N*", "rev-vdW-DF2": [0.68, 0.83, 3.1, 4.5, 5.5], "r²SCAN+rVV10": [0.97, 1.08, 0.4, 2.3, 3.6], "optB88-vdW": [0.91, 1.07, 0.5, 2.4, 3.7], "RPBE": [1.06, 1.3, -1.9, 0.4, 2.0], "bonds_at_the_saddle": "N–H 1.23 Å, N–H 1.40 Å", "log10_prefactor": 11.8}, {"step": "TiF3* + N* → TiNF3*", "rev-vdW-DF2": [-2.6, 0.0, 13.0, 13.1, 13.1], "r²SCAN+rVV10": [-3.0, 0.0, 12.9, 12.9, 12.9], "optB88-vdW": [-2.74, 0.0, 13.0, 13.1, 13.1], "RPBE": [-2.61, 0.0, 13.0, 13.1, 13.1], "bonds_at_the_saddle": "Ti–N 2.79 Å", "log10_prefactor": 13.1}, {"step": "TiNF3* → TiNF2* + F*", "rev-vdW-DF2": [0.61, 1.4, -1.7, 0.9, 2.7], "r²SCAN+rVV10": [0.73, 1.55, -3.3, -0.4, 1.6], "optB88-vdW": [0.62, 1.41, -1.8, 0.8, 2.7], "RPBE": [0.41, 1.33, -0.9, 1.5, 3.3], "bonds_at_the_saddle": "Ti–F 3.59 Å", "log10_prefactor": 13.2}, {"step": "NH3* → NH3(g)", "rev-vdW-DF2": [0.86, 0.86, 7.0, 8.4, 9.3], "r²SCAN+rVV10": [0.93, 0.93, 6.2, 7.7, 8.8], "optB88-vdW": [0.89, 0.89, 6.7, 8.1, 9.1], "RPBE": [0.37, 0.37, 12.2, 12.7, 13.0], "log10_prefactor": 15.9}, {"step": "TiNF2* + H* → Ti(NH)F2*", "rev-vdW-DF2": [-0.72, 0.46, 7.8, 8.7, 9.3], "r²SCAN+rVV10": [-0.5, 0.66, 5.7, 7.0, 7.8], "optB88-vdW": [-0.61, 0.63, 6.0, 7.2, 8.1], "RPBE": [-0.84, 0.59, 6.4, 7.6, 8.4], "bonds_at_the_saddle": "N–H 1.37 Å", "log10_prefactor": 12.8}, {"step": "Ti(NH)F2* → Ti(NH)F* + F*", "rev-vdW-DF2": [0.88, 1.75, -5.9, -2.7, -0.4], "r²SCAN+rVV10": [0.77, 1.86, -7.0, -3.6, -1.2], "optB88-vdW": [0.81, 1.75, -5.9, -2.6, -0.4], "RPBE": [0.94, 1.66, -4.9, -1.9, 0.3], "bonds_at_the_saddle": "Ti–F 3.50 Å", "log10_prefactor": 12.8}, {"step": "Ti(NH)F* + H* → TiH(NH)F*", "rev-vdW-DF2": [-1.04, 0.41, 8.9, 9.6, 10.1], "r²SCAN+rVV10": [-0.96, 0.49, 7.9, 8.8, 9.4], "optB88-vdW": [-0.98, 0.44, 8.5, 9.3, 9.8], "RPBE": [-1.03, 0.49, 8.0, 8.9, 9.5], "bonds_at_the_saddle": "Ti–H 3.51 Å", "log10_prefactor": 13.2}, {"step": "TiH(NH)F* → TiH(NH)* + F*", "rev-vdW-DF2": [1.28, 1.83, -6.8, -3.4, -1.0], "r²SCAN+rVV10": [1.21, 1.88, -7.4, -3.9, -1.4], "optB88-vdW": [1.22, 1.83, -6.8, -3.4, -1.1], "RPBE": [1.2, 1.8, -6.5, -3.2, -0.8], "bonds_at_the_saddle": "Ti–F 3.06 Å", "log10_prefactor": 12.7}, {"step": "TiH(NH)* → Ti(NH)* + H*", "rev-vdW-DF2": [1.18, 1.49, -1.9, 0.8, 2.7], "r²SCAN+rVV10": [1.26, 1.62, -3.3, -0.3, 1.7], "optB88-vdW": [1.17, 1.52, -2.2, 0.6, 2.5], "RPBE": [1.15, 1.54, -2.4, 0.4, 2.4], "bonds_at_the_saddle": "Ti–H 3.61 Å", "log10_prefactor": 13.9}, {"step": "Ti(NH)* → TiN* + H*", "rev-vdW-DF2": [0.61, 0.74, 5.1, 6.3, 7.1], "r²SCAN+rVV10": [0.46, 0.75, 5.0, 6.2, 7.1], "optB88-vdW": [0.5, 0.77, 4.9, 6.1, 7.0], "RPBE": [0.54, 0.77, 4.8, 6.0, 6.9], "bonds_at_the_saddle": "N–H 1.45 Å", "log10_prefactor": 12.8}, {"step": "TiN* → TiN(s), as at a kink, with no saddle by assumption", "reaction_energy_eV": {"rev-vdW-DF2": -4.02, "r²SCAN+rVV10": -4.18, "optB88-vdW": -3.94, "RPBE": -3.71}}, {"step": "F* + H* → HF(g)", "times": "4", "note": "No minimum was found for HF*, whose pieces stand for it.", "rev-vdW-DF2": [1.38, 1.38, 0.0, 2.7, 4.5], "r²SCAN+rVV10": [1.78, 1.78, -4.1, -0.8, 1.6], "optB88-vdW": [1.58, 1.58, -2.0, 1.0, 3.1], "RPBE": [1.15, 1.15, 2.5, 4.7, 6.3], "log10_prefactor": 14.9}]}]}, "competing_reactions": {"fastest_steps_of_each_reactant_and_ligand": {"TiF4*": [{"step": "TiF4* → TiF3* + F*", "rev-vdW-DF2": [1.22, 1.99, -7.6, -3.9, -1.3], "r²SCAN+rVV10": [1.34, 2.15, -9.3, -5.3, -2.5], "optB88-vdW": [1.21, 1.98, -7.5, -3.8, -1.2], "RPBE": [0.99, 1.87, -6.3, -2.8, -0.4], "bonds_at_the_saddle": "Ti–F 3.76 Å", "log10_prefactor": 13.6}, {"step": "TiF4* + H* → TiF3* + F* + H*", "note": "No minimum was found for HF*, whose pieces stand for it.", "rev-vdW-DF2": [1.22, 2.13, -10.0, -5.9, -3.0], "r²SCAN+rVV10": [1.34, 2.53, -14.3, -9.4, -6.0], "optB88-vdW": [1.21, 2.28, -11.6, -7.2, -4.1], "RPBE": [0.99, 1.95, -8.1, -4.3, -1.6], "bonds_at_the_saddle": "Ti–F 3.72 Å, F–H 0.99 Å", "log10_prefactor": 12.9}, {"step": "TiF4* → TiF4(g)", "rev-vdW-DF2": [3.03, 3.03, -13.8, -8.3, -4.5], "r²SCAN+rVV10": [3.67, 3.67, -20.6, -13.9, -9.3], "optB88-vdW": [3.25, 3.25, -16.1, -10.2, -6.1], "RPBE": [1.63, 1.63, 1.1, 4.0, 6.0], "log10_prefactor": 18.4}], "(CH3)2NNH2*": [{"step": "(CH3)2NNH2* → N(CH3)2* + NH2*", "rev-vdW-DF2": [-1.31, 0.41, 9.6, 10.3, 10.7], "r²SCAN+rVV10": [-1.6, 0.46, 9.1, 9.8, 10.3], "optB88-vdW": [-1.46, 0.35, 10.2, 10.7, 11.1], "RPBE": [-1.65, 0.43, 9.4, 10.1, 10.5], "bonds_at_the_saddle": "N–N 1.82 Å", "log10_prefactor": 13.8}, {"step": "(CH3)2NNH2* → (CH3)2NNH2(g)", "rev-vdW-DF2": [1.15, 1.15, 6.5, 8.4, 9.7], "r²SCAN+rVV10": [1.3, 1.3, 4.9, 7.1, 8.6], "optB88-vdW": [1.26, 1.26, 5.3, 7.4, 8.9], "RPBE": [0.02, 0.02, 13.0, 13.1, 13.1], "log10_prefactor": 18.5}, {"step": "(CH3)2NNH2* → CH3N(CH3)NH* + H*", "values": "as above"}]}, "the_precursor_alone": {"about": "One dose and purge of the precursor on the clean face at 400 °C, in rev-vdW-DF2's simulation.", "gases_given_off_less_taken_up_per_nm2": {"TiF4(g)": -3.5, "TiF3(g)": 0.014}, "left_on_each_nm2": {"TiF4*": 3.5}, "one_of_its_routes": "TiF4(g) → TiF4*", "steps": [{"step": "TiF4(g) → TiF4*", "values": "as above"}]}, "by_thermodynamics": {"about": "Each reactant's most favourable overall reaction by itself or with the film, whatever its rate, among the calculated solids and this network's gases, by rev-vdW-DF2's free energy at 300 °C.", "TiF4": "none", "(CH3)2NNH2": {"reaction": "(CH3)2NNH2(g) → N2(g) + 2 CH4(g)", "electronic energy, and free energy at 200, 300 and 400 °C with each gas at 1 bar, in eV": {"rev-vdW-DF2": [-1.71, -3.26, -3.54, -3.81], "r²SCAN+rVV10": [-1.76, -3.32, -3.59, -3.87], "optB88-vdW": [-1.83, -3.38, -3.66, -3.94], "RPBE": [-2.3, -3.86, -4.13, -4.41]}, "agreement": "The functionals agree on the sign at 300 °C, where they differ by up to 0.59 eV, or 16% of its mean size."}}, "decomposition_in_the_gas": {"method": "Single points in Gaussian bases in our DFT code, on PBE0-D3(BJ) structures, for the single steps that a search with the learned potential OrbMol-v2 found likeliest. Saddles have transition-state theory's rates, and bonds that break without one a ceiling, from rejoining at every collision. The rates are for 10 Pa of the vapour in 100 Pa of N2, and are forward ones alone, so less is lost where the products rejoin. Surfaces, chains and routes of several steps aren't counted, and can be far faster. Against 5 measured rates of silanes' and aluminium alkyls' eliminations at high pressure, the rates were off by a mean factor of 18.1 in ωB97M-V, 19.8 in PBE0-D3(BJ) and 86.0 in r²SCAN-D4. As free-energy barriers, in ωB97M-V, 8 differences between them of over 0.2 eV (0.68 on average) were 29% off, and 100% had the right sign. So ωB97M-V missed our pass mark (tenfold, with differences under 50% off and 85% right in sign). No transition metal's rate was checked, nor the slowing at low pressure. These rates aren't in the simulation.", "TiF4": {"fastest_at_400_°C": "TiF4 → TiF3 + F", "log10 of a ceiling on the calculated channels' forward rate per second at 200, 300 and 400 °C": {"ωB97M-V": [-42.3, -32.2, -25.2], "PBE0-D3(BJ)": [-42.5, -32.3, -25.3], "r²SCAN-D4": [-46.8, -35.9, -28.3], "ωB97M(2)": [-43.5, -33.2, -26.0], "CCSD(T)": [-43.4, -33.1, -26.0]}}, "(CH3)2NNH2": {"fastest_at_400_°C": "(CH3)2NNH2 → N(CH3)2 + NH2", "log10 of a ceiling on the calculated channels' forward rate per second at 200, 300 and 400 °C": {"ωB97M-V": [-9.6, -4.9, -1.7], "PBE0-D3(BJ)": [-8.5, -4.0, -1.1], "r²SCAN-D4": [-6.3, -2.5, 0.1], "ωB97M(2)": [-10.2, -5.3, -2.0], "CCSD(T)": [-9.4, -4.7, -1.6]}}}}, "simulated_growth": {"about": "Simulated every 25 °C. Growth is the metal's atoms a nm² in the last cycle, and counts from 0.15. It's unlimited, as in chemical vapour deposition, if it's over 30 or if a dose of the precursor by itself still deposits over a quarter as much after 200 to 1,900 s of it, on the shared steps, which lack any traps or routes that this cycle's add. That deposit may then still be changing, by tenfold or more. What one reactant deposits otherwise is named at about that share, and etching is a net loss of the metal. Such rates assume an endless supply of gas. Self-limited growth needn't be saturated, since the cycle may clear the residues that stop a reactant by itself. A window is where growth is self-limited, the metal's share of the deposit is within 9 at.% of the film's, the precursor doesn't go on depositing with its residues, and no foreign solid is named. One is named only if it's favoured at the end of every dose (in unlimited growth, of the precursor's), among the elements and the incomplete set of compounds, nearly all binary, that were calculated. The face also has to hold over one atom a nm² of each of its foreign elements, even if only in whole ligands, so a solid may be favoured within a window too. Of several, the one that gains most for each of its atoms is named, though another may be more stable. All four functionals put every checked deposition from a halide, a carbonyl or RuO4 too far uphill, by about half of its enthalpy's mean size, so a lack of growth, or etching, may be false even where they agree.", "doubt": "On a nitride the model has only some of the states through which a real cycle may run, and the metal has to lose its halogens and organic ligands before it joins the film. That can decide the outcome, so a lack of growth may be false.", "rev-vdW-DF2": {"outcomes": {"50 to 475 °C": "no growth of TiN", "500 to 525 °C": "self-limited growth", "550 to 650 °C": "no growth of TiN"}, "°C": [100, 150, 200, 250, 300, 350, 400], "Ti in a cycle": [0, 0, 0, 0, 0, 0, 0], "N in a cycle": [0, 0, 0, 0, 0, 0, 0], "Ti from the precursor alone": [0, 0, 0, 0, 0, 0, 0], "at_400_°C_where_the_cycles_give_no_growth": {"left_on_each_nm2": {"Ti(NH)F3*": 1.3, "TiNF3*": 1.3, "TiNF2*": 0.27, "TiF4*": 0.26}, "most_limiting_step": "F* + H* → HF(g), in the dose and purge of (CH3)2NNH2. Its barrier on the bare face is 1.38 eV. Made ten times faster both ways, it raises the growth a few cycles later from 0.00011 to 0.0018, the most of 60 tried that pile up no residue. Over the last 20 of 200 more cycles the mean growth is 0.0022 with that haste, and 0.00011 without."}}, "r²SCAN+rVV10": {"outcomes": {"50 to 550 °C": "no growth of TiN", "575 to 650 °C": "self-limited growth"}, "°C": [100, 150, 200, 250, 300, 350, 400], "Ti in a cycle": [0, 0, 0, 0, 0, 0, 0], "N in a cycle": [0, 0, 0, 0, 0, 0, 0], "Ti from the precursor alone": [0, 0, 0, 0, 0, 0, 0], "at_400_°C_where_the_cycles_give_no_growth": {"left_on_each_nm2": {"TiNF3*": 3.2, "Ti(NH)F4*": 0.18}}}, "optB88-vdW": {"outcomes": {"50 to 475 °C": "no growth of TiN", "500 to 575 °C": "self-limited growth", "600 to 650 °C": "no growth of TiN"}, "°C": [100, 150, 200, 250, 300, 350, 400], "Ti in a cycle": [0, 0, 0, 0, 0, 0, 0], "N in a cycle": [0, 0, 0, 0, 0, 0, 0], "Ti from the precursor alone": [0, 0, 0, 0, 0, 0, 0], "at_400_°C_where_the_cycles_give_no_growth": {"left_on_each_nm2": {"TiNF3*": 2.7, "Ti(NH)F3*": 0.48, "TiF4*": 0.1, "TiNF2*": 0.079}, "most_limiting_step": "F* + H* → HF(g), in the dose and purge of (CH3)2NNH2. Its barrier on the bare face is 1.58 eV. Made ten times faster both ways, it raises the growth a few cycles later from 2e-05 to 0.00065, the most of 42 tried that pile up no residue. Over the last 20 of 200 more cycles the mean growth is 0.0013 with that haste, and 2e-05 without."}}, "RPBE": {"outcomes": {"50 to 650 °C": "no growth of TiN"}, "°C": [100, 150, 200, 250, 300, 350, 400], "Ti in a cycle": [0, 0, 0, 0, 0, 0, 0], "N in a cycle": [0, 0, 0, 0, 0, 0, 0], "Ti from the precursor alone": [0, 0, 0, 0, 0, 0, 0], "at_400_°C_where_the_cycles_give_no_growth": {"left_on_each_nm2": {"TiNF3*": 0.92, "TiNF2*": 0.35, "F*": 0.074}, "most_limiting_step": "The face is still slowly filling with F, of which the doses remove less than they bring."}}, "rev-vdW-DF2, if every adsorbate crowds every other": {"50 to 450 °C": "no growth of TiN", "475 to 525 °C": "self-limited growth", "550 to 650 °C": "no growth of TiN"}, "rev-vdW-DF2, if a metal atom can join or leave the film with one halogen, as at a kink": {"50 to 400 °C": "no growth of TiN", "425 to 525 °C": "self-limited growth", "550 to 650 °C": "no growth of TiN"}}, "one_simulated_cycle": {"about": "Cycle 17 of rev-vdW-DF2's simulation at 500 °C, on each nm². Only the largest amounts are given.", "doses": [{"dose": "TiF4", "gases_given_off_less_taken_up": {"TiF4(g)": -0.86, "TiF3(g)": 0.49, "HF(g)": 0.036}, "left_after_its_purge": {"TiNF3*": 1.3, "TiF4*": 0.39, "F*": 0.15}, "change_in_solids": {}}, {"dose": "(CH3)2NNH2", "gases_given_off_less_taken_up": {"(CH3)2NNH2(g)": -3300000, "NH3(g)": 3300000, "CH3NCH2(g)": 3300000, "HN(CH3)2(g)": 26000, "N2(g)": 9500, "H2(g)": 3700, "NHNH(g)": 480}, "left_after_its_purge": {"TiNF3*": 0.98, "TiNF2*": 0.33}, "change_in_solids": {"TiN(s)": 0.35}}]}, "simulated_window_up_to_400_°C": {"rev-vdW-DF2": "none", "r²SCAN+rVV10": "none", "optB88-vdW": "none", "RPBE": "none", "agreement": "No functional has one.", "rev-vdW-DF2, if every adsorbate crowds every other": "none", "rev-vdW-DF2, if a metal atom can join or leave the film with one halogen, as at a kink": "none"}}